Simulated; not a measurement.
{"formula": "AgAsSe3F6", "space_group": "C2/m", "property": "large polarons", "method": {"name": "r²SCAN+rVV10, by Fröhlich's model and Feynman's solution of it, from the band masses, the Born charges and the vibrations at Γ, with the response to a field in r²SCAN", "program": "dft", "known_error": "In our tests on six simple semiconductors and halides, the electrons' coupling lay within 20% of the value that follows from measurements in five (listed by Devreese, arXiv:cond-mat/0004497) and was half of it in CuCl (whose measured phonon we took from memory), and holes, edges of d or f bands and compounds of Pb, Bi or Po weren't tested."}, "notes": ["Spin–orbit coupling is left out. Where an edge is made of the levels of As or Se, other than s levels, it can change that carrier's mass severalfold, and the other values change with the mass.", "Masses are in electron masses, at the polar phonons' energy from each band edge, and α is the Fröhlich coupling. The model leaves out short-range forces, which can trap a carrier whatever its α.", "Here k is in the reciprocal vectors of the cell that is given.", "The remaining notes are on the crystal's structure and ground state.", "r²SCAN+rVV10 puts Cu's and Ag's filled d levels too high, so such a compound's gap is typically 1 to 2 eV too narrow, and can close."], "caution": "Some of these results are doubtful; see the notes after them.", "values": {"electron_frohlich_coupling": null, "electron_polaron_binding_meV": null, "electron_polaron_mass_m_e": null, "hole_frohlich_coupling": null, "hole_polaron_binding_meV": null, "hole_polaron_mass_m_e": null, "mean_longitudinal_polar_phonon_meV": null}, "structure": {"cell": {"a": 9.196, "b": 15.287, "c": 5.228, "beta": 92.59}, "sites": [["Ag", "2a", 0, 0, 0], ["Ag", "2d", 0, 0.5, 0.5], ["As", "4g", 0, 0.3244, 0], ["Se", "4i", 0.2249, 0, 0.6195], ["Se", "8j", 0.1099, 0.1184, 0.3949], ["F", "8j", 0.099, 0.3278, 0.2906], ["F", "8j", 0.1123, 0.2445, 0.8837], ["F", "8j", 0.1148, 0.4066, 0.887]], "relaxed_in": "r²SCAN+rVV10", "starting_structure": "a measured one from the Crystallography Open Database"}, "ground_state": {"method": "r²SCAN+rVV10", "program": "dft", "energy_above_hull_meV_per_atom": 0, "magnetic_order": "none"}, "notes_on_the_results": {"notes": ["A polar vibration is so soft that the coupling depends on small errors in the forces. The lowest polar one lies at 31 cm⁻¹, and its kinetic energy is 91% Ag. Adding (2.5 meV)² to the square of each vibration's energy changes the coupling by more than our limit of 8%.", "ε∞ is 3.63 and ε₀ is 7.18, and 1/ε∞ − 1/ε₀, as a mean over directions, is 0.137. The longitudinal polar modes that screen most lie between 5 and 87 meV. One mean stands for them only roughly. Of all this, only ε∞ counts as a value.", "Electrons, at a point near k = (0.17, 0.92, −0.12): the conductivity mass is 1.2, and α uses ⟨√m⟩² = 1.2. Summed over the polar modes, α is 4.66, and with a mean phonon of 18 meV the length √(ħ/2mω) is 13.1 Å. The polaron is bound by 90.6 meV, and its mass is 4.1. At 0.18 Å⁻¹ from this edge the band is still within 0.03 eV of it, where even the heaviest fitted mass would put it 0.09 eV away. So the band is flatter along that way than the model takes it to be, or has another valley there, and these carriers' values are rough. Another valley at the zone-boundary point k = (0, 0, 0.5), 0.11 eV further from the gap, is left out. None of these numbers for the electrons counts as a value, since they rest on that soft vibration.", "Holes, at the zone-boundary point k = (0, 1, 0): the conductivity mass is 2.4, and α uses ⟨√m⟩² = 2.9. Summed over the polar modes, α is 7.29, and with a mean phonon of 18 meV the length √(ħ/2mω) is 8.6 Å. The polaron is bound by 152 meV, and its mass is 120. With the band's anisotropy, the coupling is taken to add to the polaron's mass as α = 8.61 would in a round band. By direction and band, the masses run from about 1.2 to 8.0 or more, so one mass stands for them only roughly. The polaron's binding and mass are unsure, since so strongly coupled a carrier may well trap itself and hop, which a large polaron's model doesn't describe. None of these numbers for the holes counts as a value, since they rest on that soft vibration."]}, "run_times": {"this_property": ["r²SCAN+rVV10 finite-difference Γ-point phonons with their ground state (22 atoms, 45 k-points): 4.2 min on 16 vCPUs (AMD EPYC).", "r²SCAN DFPT permittivity and Born charges with their ground state (22 atoms, 45 k-points, further k-points of its own for the field's response): 77 s on 16 vCPUs (AMD EPYC).", "r²SCAN+rVV10 single point with band energies, 5 runs (22 atoms, 36 k-points): from 7 s (bands at 5 k-points) to 48 s (bands at 393 k-points) on 16 vCPUs, summing to 90 s.", "r²SCAN+rVV10 single point with band energies (22 atoms, 36 k-points, bands at 1 k-point): 20 s on 4 vCPUs (AMD EPYC).", "Together these used 1.9 vCPU-hours."]}}